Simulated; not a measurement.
{"formula": "RbBO2", "space_group": "R-3c", "property": "spin–orbit splittings at the band edges", "method": {"name": "r²SCAN with spin–orbit coupling", "program": "dft", "known_error": "In our tests on 11 semiconductors with no atom heavier than tellurium, r²SCAN's split-off energies were typically 5% under the measured ones (in Carrier and Wei, arXiv:cond-mat/0403409), while its gaps are usually too narrow, and its spin splittings have had only one test against measurement (Sakano et al., arXiv:1205.3005)."}, "notes": ["The bands, and so the gap, were made self-consistent with spin–orbit coupling, with no atom moved.", "The crystal has an inversion, which with time reversal keeps every level twofold, so no band's spins are split.", "The remaining notes are on the crystal's structure and ground state.", "The gap in r²SCAN is typically 20 to 30% too narrow, by our tests."], "values": {"r²SCAN_gap_without_the_coupling_eV": 4.56, "r²SCAN_gap_with_the_coupling_eV": 4.56, "valence_top_at": "Γ", "conduction_bottom_at": "Γ", "valence_spin_splitting_meV": 0, "valence_spin_splitting_coefficient_α_eV_Å": 0, "conduction_spin_splitting_meV": 0, "conduction_spin_splitting_coefficient_α_eV_Å": 0}, "structure": {"cell": {"a": 13.178, "c": 7.719}, "sites": [["Rb", "18e", 0.4388, 0, 0.25], ["B", "18e", 0.1097, 0, 0.25], ["O", "18e", 0.2096, 0, 0.25], ["O", "18e", 0.8952, 0, 0.25]], "relaxed_in": "r²SCAN", "starting_structure": "a measured one from the Crystallography Open Database"}, "ground_state": {"method": "r²SCAN", "program": "dft", "energy_above_hull_meV_per_atom": 0, "magnetic_order": "none"}, "notes_on_the_results": {"notes": ["Without the coupling, neither edge is a threefold level that lies clear of the other bands, so no split-off energy is given."]}, "run_times": {"this_property": ["r²SCAN+SOC single point with band energies (24 atoms, 3×3×3 k-mesh, with a search for the band edges over many further k-points): 12 s on 16 vCPUs (AMD EPYC)."]}}